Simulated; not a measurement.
{"material": "amorphous Sc₀.₈Ti₀.₂O₁.₆ on InP", "family": "amorphous insulators on silicon, germanium and other cubic channels", "design": {"channel": "InP", "host": "Sc", "guest": "Ti", "share": 0.2, "nitrogen": 0}, "what": "one cell of amorphous Sc₀.₈Ti₀.₂O₁.₆", "formula": "Sc32Ti8O64", "method": "Quenched from the melt with the learned potential PET-MAD, which also gave the vibrations, and relaxed with its cell in r²SCAN (our DFT code). The gap with vibrations is from one snapshot, so its difference from the gap at rest is noisy. A gap is at Γ. It passes over one filled level for every 20 anions, and up to as many empty ones that are spread over fewer than ten atoms. The optical permittivity is from r²SCAN in VASP.", "check_against_measurements": {"summary": "This method failed its check, against internal photoemission from one group on 12 channels and photoemission from seven groups on silicon. Between channels, a change in the insulator's conduction edge over the channel's valence edge was 0.68 eV off (root mean square), where 0.5 was allowed and predicting no change gives 0.70. A change of insulator was 0.69 eV off for electrons, against 0.64, and 0.87 for holes, against 0.92. Without silica, both were about twice as far off as predicting no change. Against internal photoemission, the conduction edges of insulators other than silica lay 0.5 eV too low on silicon, on average, and 0.5 eV too high on germanium. Barriers for holes were 0.7 eV too high on average, and Al₂O₃'s and HfO₂'s on silicon 0.9 to 2.3 eV too high. Nine of the alloy channels weren't compared, SiGe among them. The channel's gap, which the barrier for electrons subtracts, is unchecked, as are the density, the permittivity and the bonds.", "properties": {}}, "caveats": ["By our own rule, a cell is partly crystallised if its cations' strongest Bragg peak is over half a perfect crystal's. Glassy ones have 0.15 to 0.4 of it, and some lie between.", "The hybrid's gaps of these glasses can miss those of real films by about 2 eV either way. Silica's is 9.9 eV against a measured 8.9 (Afanas'ev and Stesmans, 2000)."], "quench_ps": 13.8, "partly_crystallised": false, "density_g_cm3": 3.474, "optical_permittivity_zz": 4.104, "gap_ev": {"r2scan": 4.019, "hse06": 5.283, "dielectric_dependent_pbe0": 5.993, "dielectric_dependent_pbe0_with_vibrations": 5.861}, "cations": {"Sc": {"anions_around": 5.812, "median_bond_angstrom": 2.11}, "Ti": {"anions_around": 4.875, "median_bond_angstrom": 1.859}}, "largest_force_left_ev_angstrom": 0.035, "structure_from_learned_potential": {"lattice_angstrom": [[11.062, 0.0, 0.0], [0.0, 11.062, 0.0], [0.0, 0.0, 11.062]], "sites_fractional": [["O", 0.162, 0.5912, 0.8825], ["O", 0.0751, 0.6266, 0.6271], ["O", 0.6072, 0.618, 0.632], ["O", 0.6347, 0.8556, 0.6281], ["O", 0.9877, 0.5136, 0.2561], ["O", 0.4071, 0.9582, 0.2387], ["Ti", 0.7717, 0.181, 0.6068], ["Ti", 0.0999, 0.4571, 0.5593], ["Sc", 0.7163, 0.724, 0.739], ["O", 0.3834, 0.1632, 0.4552], ["Sc", 0.4895, 0.9211, 0.0459], ["O", 0.6487, 0.6348, 0.8985], ["O", 0.086, 0.9157, 0.1679], ["Sc", 0.0063, 0.6351, 0.8026], ["Sc", 0.9965, 0.9319, 0.6961], ["O", 0.76, 0.5698, 0.4418], ["Sc", 0.8709, 0.3951, 0.3494], ["Ti", 0.9141, 0.2861, 0.0777], ["O", 0.8772, 0.0574, 0.5851], ["O", 0.4033, 0.9086, 0.5071], ["Sc", 0.6503, 0.5798, 0.2903], ["Sc", 0.002, 0.8434, 0.0113], ["Sc", 0.2474, 0.9873, 0.1364], ["O", 0.8357, 0.8911, 0.0826], ["O", 0.9068, 0.4432, 0.0261], ["O", 0.9472, 0.4575, 0.513], ["Sc", 0.0427, 0.9051, 0.3409], ["O", 0.3942, 0.301, 0.1892], ["O", 0.0838, 0.6766, 0.1116], ["O", 0.111, 0.4037, 0.7223], ["Sc", 0.5159, 0.7491, 0.5296], ["O", 0.5201, 0.6976, 0.3595], ["O", 0.2369, 0.7786, 0.3599], ["O", 0.0144, 0.7333, 0.398], ["Ti", 0.4111, 0.4695, 0.1898], ["O", 0.5736, 0.337, 0.9938], ["Sc", 0.5428, 0.2016, 0.1155], ["O", 0.0318, 0.8115, 0.8228], ["O", 0.2014, 0.01, 0.9521], ["Sc", 0.2515, 0.4367, 0.8475], ["O", 0.5907, 0.1609, 0.2891], ["O", 0.7922, 0.3091, 0.71], ["O", 0.9217, 0.2626, 0.2344], ["Sc", 0.7207, 0.9419, 0.2211], ["Sc", 0.4988, 0.0322, 0.3832], ["Sc", 0.4621, 0.2275, 0.6198], ["Sc", 0.9093, 0.6507, 0.5233], ["O", 0.3722, 0.6545, 0.5968], ["O", 0.3441, 0.3585, 0.6827], ["O", 0.5148, 0.171, 0.7875], ["Sc", 0.4631, 0.5055, 0.6663], ["O", 0.4972, 0.4624, 0.3274], ["Sc", 0.1294, 0.6276, 0.2947], ["Sc", 0.5995, 0.9891, 0.7477], ["O", 0.1648, 0.0387, 0.4233], ["O", 0.2406, 0.2388, 0.8728], ["O", 0.0614, 0.2351, 0.0158], ["O", 0.4664, 0.9405, 0.8644], ["O", 0.5578, 0.3725, 0.5579], ["O", 0.6107, 0.4305, 0.7826], ["O", 0.2021, 0.153, 0.2011], ["O", 0.7936, 0.2091, 0.9952], ["Sc", 0.6741, 0.2668, 0.8512], ["Sc", 0.2472, 0.6406, 0.0338], ["O", 0.7125, 0.4051, 0.2665], ["O", 0.9033, 0.684, 0.9673], ["O", 0.6204, 0.1058, 0.5691], ["Ti", 0.5528, 0.5018, 0.9281], ["O", 0.8666, 0.9426, 0.3438], ["Sc", 0.7309, 0.4612, 0.6175], ["Ti", 0.9287, 0.5805, 0.111], ["O", 0.3325, 0.8068, 0.0762], ["Ti", 0.0858, 0.113, 0.9017], ["O", 0.6031, 0.814, 0.1353], ["O", 0.3964, 0.1107, 0.0399], ["O", 0.7371, 0.0977, 0.7881], ["O", 0.7834, 0.6362, 0.1679], ["Sc", 0.7284, 0.7432, 0.0214], ["O", 0.6348, 0.9161, 0.3805], ["O", 0.4103, 0.537, 0.8502], ["Sc", 0.2137, 0.7085, 0.5339], ["O", 0.2771, 0.4411, 0.0363], ["Sc", 0.6053, 0.3179, 0.3811], ["O", 0.6348, 0.0415, 0.0752], ["O", 0.7112, 0.869, 0.8658], ["O", 0.1906, 0.5404, 0.4461], ["O", 0.9593, 0.0099, 0.9197], ["O", 0.7705, 0.2896, 0.476], ["Sc", 0.1855, 0.2419, 0.6792], ["Sc", 0.3634, 0.0882, 0.8582], ["Sc", 0.781, 0.0224, 0.9533], ["Sc", 0.7709, 0.93, 0.5021], ["O", 0.3121, 0.0961, 0.6709], ["Sc", 0.3882, 0.7684, 0.2595], ["O", 0.1484, 0.2964, 0.506], ["O", 0.0738, 0.1074, 0.7354], ["O", 0.8415, 0.5928, 0.7024], ["O", 0.5215, 0.5499, 0.0991], ["Ti", 0.2683, 0.9894, 0.5473], ["Sc", 0.2598, 0.2593, 0.0664], ["O", 0.8727, 0.8155, 0.6071], ["Sc", 0.2283, 0.2013, 0.3699], ["O", 0.3006, 0.5977, 0.2128], ["O", 0.1599, 0.8817, 0.6072]]}, "structure_after_r2scan": {"lattice_angstrom": [[11.107, -0.194, -0.208], [-0.194, 11.148, -0.008], [-0.208, -0.008, 10.99]], "sites_fractional": [["O", 0.1599, 0.5814, 0.8848], ["O", 0.0749, 0.6184, 0.6338], ["O", 0.6055, 0.6183, 0.6307], ["O", 0.6432, 0.8558, 0.6244], ["O", 0.9816, 0.5124, 0.2537], ["O", 0.4112, 0.9564, 0.2431], ["Ti", 0.7579, 0.1843, 0.5984], ["Ti", 0.0946, 0.4511, 0.5601], ["Sc", 0.7201, 0.724, 0.7376], ["O", 0.3727, 0.1593, 0.4559], ["Sc", 0.4928, 0.9233, 0.0481], ["O", 0.6525, 0.6328, 0.8939], ["O", 0.0932, 0.9129, 0.1692], ["Sc", 0.005, 0.63, 0.8077], ["Sc", 0.0108, 0.9221, 0.7087], ["O", 0.7575, 0.5731, 0.4412], ["Sc", 0.8575, 0.3951, 0.3448], ["Ti", 0.9198, 0.2901, 0.0724], ["O", 0.8632, 0.0688, 0.5744], ["O", 0.4115, 0.9127, 0.5175], ["Sc", 0.648, 0.5893, 0.2871], ["Sc", 0.0026, 0.8438, 0.0132], ["Sc", 0.2541, 0.9883, 0.1392], ["O", 0.8403, 0.8938, 0.0802], ["O", 0.9061, 0.445, 0.0177], ["O", 0.9422, 0.4558, 0.5089], ["Sc", 0.0516, 0.8901, 0.3421], ["O", 0.4152, 0.3098, 0.1793], ["O", 0.0809, 0.675, 0.113], ["O", 0.1091, 0.3943, 0.7223], ["Sc", 0.5132, 0.7486, 0.5338], ["O", 0.5274, 0.7126, 0.3605], ["O", 0.2392, 0.7764, 0.3648], ["O", 0.0253, 0.7209, 0.4066], ["Ti", 0.4106, 0.4767, 0.182], ["O", 0.5892, 0.3407, 0.9923], ["Sc", 0.5564, 0.2055, 0.1163], ["O", 0.0501, 0.8037, 0.8324], ["O", 0.2004, 0.0152, 0.9563], ["Sc", 0.2515, 0.4337, 0.8494], ["O", 0.581, 0.1719, 0.2935], ["O", 0.7845, 0.3106, 0.7056], ["O", 0.9129, 0.2672, 0.2308], ["Sc", 0.7287, 0.9384, 0.22], ["Sc", 0.5048, 0.0396, 0.3898], ["Sc", 0.4556, 0.229, 0.6206], ["Sc", 0.9115, 0.6463, 0.5267], ["O", 0.3706, 0.6546, 0.6], ["O", 0.3392, 0.3564, 0.6818], ["O", 0.5121, 0.1736, 0.7903], ["Sc", 0.4582, 0.5045, 0.6648], ["O", 0.4906, 0.4821, 0.3284], ["Sc", 0.1312, 0.6194, 0.2971], ["Sc", 0.5937, 0.9861, 0.7423], ["O", 0.1613, 0.0283, 0.424], ["O", 0.2434, 0.2381, 0.8753], ["O", 0.0636, 0.2341, 0.017], ["O", 0.4648, 0.9432, 0.8651], ["O", 0.5456, 0.3771, 0.554], ["O", 0.6082, 0.4294, 0.7784], ["O", 0.2134, 0.1546, 0.2022], ["O", 0.8008, 0.2077, 0.9884], ["Sc", 0.6751, 0.2666, 0.8476], ["Sc", 0.242, 0.6452, 0.0355], ["O", 0.6982, 0.4123, 0.2612], ["O", 0.8992, 0.6875, 0.9631], ["O", 0.6012, 0.1135, 0.5706], ["Ti", 0.5592, 0.4981, 0.9255], ["O", 0.8762, 0.9185, 0.3454], ["Sc", 0.7223, 0.4611, 0.6152], ["Ti", 0.9248, 0.581, 0.108], ["O", 0.3315, 0.8099, 0.0758], ["Ti", 0.0851, 0.113, 0.9032], ["O", 0.6081, 0.8146, 0.1343], ["O", 0.404, 0.1099, 0.0435], ["O", 0.7301, 0.097, 0.785], ["O", 0.7839, 0.638, 0.1646], ["Sc", 0.7282, 0.7455, 0.0192], ["O", 0.6462, 0.9393, 0.3784], ["O", 0.4132, 0.5292, 0.8496], ["Sc", 0.2091, 0.7051, 0.5402], ["O", 0.2768, 0.4402, 0.0407], ["Sc", 0.5852, 0.3321, 0.3751], ["O", 0.6431, 0.044, 0.0805], ["O", 0.7058, 0.8689, 0.8655], ["O", 0.1884, 0.5351, 0.4511], ["O", 0.9592, 0.0005, 0.9073], ["O", 0.7523, 0.2986, 0.4721], ["Sc", 0.1826, 0.2389, 0.6778], ["Sc", 0.365, 0.0889, 0.8602], ["Sc", 0.7833, 0.0217, 0.9496], ["Sc", 0.7826, 0.9238, 0.5011], ["O", 0.3086, 0.0963, 0.6726], ["Sc", 0.3866, 0.771, 0.2633], ["O", 0.1381, 0.2917, 0.5054], ["O", 0.0748, 0.1024, 0.7357], ["O", 0.84, 0.5916, 0.7016], ["O", 0.5234, 0.5541, 0.0967], ["Ti", 0.2742, 0.9862, 0.5484], ["Sc", 0.2713, 0.2577, 0.0674], ["O", 0.8841, 0.8142, 0.6148], ["Sc", 0.2143, 0.1926, 0.3757], ["O", 0.2992, 0.602, 0.2115], ["O", 0.1668, 0.8776, 0.612]]}, "run_times": ["r²SCAN and HSE06 on the channel's crystal in our DFT code (8 atoms): 28 s on 16 vCPUs (AMD EPYC).", "melt, quench and vibrations of the glass with PET-MAD, 6 runs (104 atoms): 1,713 to 5,032 s each on 4 vCPUs (AMD EPYC).", "r²SCAN relaxation of the glass in our DFT code, 6 runs (104 atoms): 136 to 363 s each on 16 vCPUs (AMD EPYC).", "levels of the glass in our DFT code, once with HSE06 and twice with dielectric-dependent PBE0, 6 runs (104 atoms): 237 to 515 s each on 16 vCPUs (AMD EPYC, Intel Xeon).", "melt and quench of the insulator on the channel with PET-MAD, 10 runs (243 atoms): 676 to 1,397 s each on 16 vCPUs (AMD EPYC, Intel Xeon).", "r²SCAN relaxation of the stack in our DFT code, 10 runs (243 atoms): 240 to 429 s each on 16 vCPUs (AMD EPYC, Intel Xeon)."]}